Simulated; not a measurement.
{"formula": "In3SnBi2", "space_group": "C2/c", "property": "orbital make-up of the electronic states", "method": {"name": "r²SCAN+rVV10, with Löwdin's projections of the states", "program": "our DFT code", "known_error": "In our tests on 61 crystals, our DFT code and VASP agreed within 0.05 eV on a centre and 1 point on a share nine times in ten, but another choice of orbitals often changes a share by 10 to 60% of itself, and typically moves a centre by 0.1 eV, or by 0.3 for an early metal's d and 0.7 for a metal's p."}, "notes": ["Our DFT code projects the states on free atoms' orbitals, made orthogonal by Löwdin's method, and our own script averages over energy, so counts and shares are approximate.", "A shell's centre is the mean energy of the middle 80% of its filled states, over all its element's atoms, and its marks are the means around their 10% and 90% points. Its count includes its share of the bonds, so a formally empty shell has one too.", "Energies are from the Fermi level, and states are counted down to −17 eV. A shell may have gaps between its marks, so its centre is a mean and needn't be a level. Weight in a distant band can pull a mark far out, and the centre too.", "Densities of states are of both spins, and are converged to about 5%, except beside narrow peaks and in dips. Those at the Fermi level are averaged over about 0.1 eV, so beside a steep edge they take in its tail.", "The rest of the states lies in shells that aren't named, such as most elements' outer s, or in no orbital, as between the atoms.", "These states are calculated without spin–orbit coupling, which would split Bi 6p, In 5p and Sn 5p."], "caution": "The crystal's structure or ground state is in some doubt; see the notes after the results.", "values": {"filled_shells": {"In 5s": {"electrons_per_atom": 1.5, "centre_eV": -4.57, "lower_mark_eV": -7.7, "upper_mark_eV": -1.1}, "In 5p": {"electrons_per_atom": 1.6, "centre_eV": null, "lower_mark_eV": null, "upper_mark_eV": -0.6}, "Sn 5s": {"electrons_per_atom": 1.6, "centre_eV": -6.69, "lower_mark_eV": -9.1, "upper_mark_eV": -1.8}, "Sn 5p": {"electrons_per_atom": 2.4, "centre_eV": -3.07, "lower_mark_eV": -7.8, "upper_mark_eV": -0.7}, "Bi 6s": {"electrons_per_atom": 1.8, "centre_eV": -10.76, "lower_mark_eV": -12.3, "upper_mark_eV": -4.7}, "Bi 6p": {"electrons_per_atom": 3.0, "centre_eV": -2.84, "lower_mark_eV": -6.8, "upper_mark_eV": -0.6}}, "states_at_the_fermi_level_per_eV_per_atom": 0.47, "mean_states_per_eV_per_atom_in_ranges_from_the_fermi_level": {"−1.5 to 0 eV": 0.49, "−0.3 to 0 eV": 0.43, "0 to 0.3 eV": 0.48, "0 to 1.5 eV": 0.52}, "shares_at_the_fermi_level_percent": {"Bi 6p": 34, "In 5p": 31, "In 5s": 14, "Sn 5p": 13, "Sn 5s": 3, "Bi 6s": 3, "the rest": 3}, "states_at_the_fermi_level_per_eV_per_atom_of_its_element": {"In 5s": 0.13, "In 5p": 0.29, "Sn 5s": 0.089, "Sn 5p": 0.36, "Bi 6s": 0.038, "Bi 6p": 0.48}}, "structure": {"cell": {"a": 7.052, "b": 9.931, "c": 9.964, "beta": 93.53}, "sites": [["In", "4e", 0, 0.1361, 0.25], ["In", "8f", 0.2274, 0.3984, 0.032], ["Sn", "4e", 0, 0.532, 0.25], ["Bi", "8f", 0.1655, 0.1704, 0.6205]], "relaxed_in": "r²SCAN+rVV10", "starting_structure": "a calculated one from the Alexandria database"}, "ground_state": {"method": "r²SCAN+rVV10", "program": "our DFT code", "energy_above_hull_meV_per_atom": 109, "magnetic_order": "none"}, "notes_on_the_results": {"notes": ["Part of In 5p lies far down, among the s bands, which pull its lower mark down to −10.4 eV, and can pull its centre too, which comes out at −3.78 eV, so neither is given as a value.", "Within 1.5 eV of the Fermi level the density of states, per eV and atom and averaged over about 0.1 eV, is highest (0.59) at +1.20 eV. Within 1.5 eV of the Fermi level it is lowest (0.40) at −0.25 eV.", "The remaining notes are on the crystal's structure and ground state.", "The crystal's relaxation moved far from the starting structure."]}, "run_times": {"this_property": ["Our DFT code, r²SCAN+rVV10 single point with density of states (12 atoms, 144 k-points, 1,008-point k-mesh for the density of states): 78 s on 16 vCPUs (Intel Xeon)."]}}